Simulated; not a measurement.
{"formula": "BaNiNp2S4", "space_group": "Cmcm", "property": "magnetic ground state among collinear orders", "method": {"name": "r²SCAN", "program": "dft", "known_error": "On compounds of Ce, Yb and the actinides in our tests, it told rightly whether a magnet has a net moment or is an antiferromagnet in 29 of 41, and gave moments to 30 of 43 that have no magnetic order."}, "notes": ["The moments are spins alone, and a site's is that within a sphere whose radius is about 0.4 of its atom's shortest bond.", "A label such as S1 counts that element's sites, in the structure's order.", "The values with spin–orbit coupling rest on a further run, with no atom moved and the spins started along c. All the others leave it out. A small change in an actinide's spin doesn't show that the coupling matters little.", "The polarisation is averaged over about 0.1 eV.", "A partly filled 5f shell has several states in r²SCAN, and a calculation can end in one that is up to 0.1 eV per atom above the lowest, with another gap and another ranking of the magnetic orders. In our tests, r²SCAN's volumes for metals with moments on uranium, plutonium or americium ran from 6% too small to 15% too large.", "The moments on neptunium are the spins alone, without the orbital moment, which opposes the spin and is usually as large or larger. The real moments on neptunium, and their order, may be quite different, and in many such metals they vanish.", "r²SCAN can give a metal moments that are too large, or that the real one lacks, and can choose the wrong order."], "caution": "Some of these results are doubtful; see the notes after them.", "structure": {"cell": {"a": 4.015, "b": 13.592, "c": 13.648}, "sites": [["Ba", "4c", 0, 0.1011, 0.25], ["Ni", "4c", 0, 0.8366, 0.25], ["Np", "8f", 0, 0.3637, 0.0622], ["S", "4a", 0, 0, 0], ["S", "4c", 0, 0.4269, 0.25], ["S", "8f", 0, 0.268, 0.6203]], "relaxed_in": "r²SCAN", "starting_structure": "a calculated one from the Alexandria database"}, "values": {"magnetic_order": "ferromagnetic", "kind_of_order_is_decided_in_this_method": false, "net_moment_μB_per_formula_unit": 8.0, "magnetisation_T": 0.5, "site_moments_μB": {"Ni": -0.15, "Np": 3.59, "S1": -0.03, "S2": -0.03, "S3": -0.03}, "spin_polarisation_at_fermi_level_percent": 100, "whole_band_gap_of_the_insulating_spin_eV": 0.58, "with_spin_orbit": {"sizes_of_spin_moments_μB": {"Np": 3.43}, "net_spin_moment_μB_per_formula_unit": 7.75}, "without_it_on_the_same_k_points": {"sizes_of_spin_moments_μB": {"Np": 3.59}, "net_spin_moment_μB_per_formula_unit": 8.0}, "list_of_orders": [{"order": "parallel spins", "energy_meV_per_magnetic_atom": 0}, {"order": "spins opposed in none of the Np–Np pairs at 4.02 Å, none at 4.06 Å, all at 4.08 Å, none at 5.13 Å and all at 5.72 Å", "energy_meV_per_magnetic_atom": 1.4}, {"order": "spins opposed in none of the Np–Np pairs at 4.02 Å, none at 4.06 Å, none at 4.08 Å, all at 5.13 Å and none at 5.72 Å", "energy_meV_per_magnetic_atom": 7.0}, {"order": "spins opposed in none of the Np–Np pairs at 4.02 Å, none at 4.06 Å, all at 4.08 Å, all at 5.13 Å and all at 5.72 Å", "energy_meV_per_magnetic_atom": 9.1}]}, "ground_state": {"method": "r²SCAN", "program": "dft", "energy_above_hull_meV_per_atom": 34}, "notes_on_the_results": {"notes": ["By their coarse meshes of k-points, the list's energies can be several meV off.", "The magnetic order is undecided, since the lowest states are too close to rank with confidence. One of them has opposed spins and no net moment, and the values are for another. The pairs that S bridges at over 140° are Np–S–Np at 5.13 Å (143°) and 5.72 Å (180°).", "This is the lowest state found from 14 collinear starts. The list's distances and energies, per Np, are from rougher runs with fewer k-points, on the structure relaxed from parallel spins. With the full k-points, and relaxed only where that promised a gain, the best other state lies 1.6 meV per Np higher. The list leaves out further states, from +9.1 up.", "It is a half-metal, with its gap in the minority spin. DFT can miss strong correlation in the 5f bands of neptunium, so the real states at the Fermi level may be quite different.", "Spin–orbit coupling takes the ground state's density of states at the Fermi level from 0.12 to 0.14 per eV per atom."]}}